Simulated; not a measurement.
{"formula": "AgRuO4", "space_group": "P-1", "property": "electric field gradients and quadrupole couplings", "method": {"name": "r²SCAN", "program": "dft", "known_error": "In our tests on 74 crystals, none a known magnet or with a U, 83 quadrupole couplings lay typically 10% from the measured ones, but small ones can be far off, and in four salts with nearly degenerate d orbitals Fe's Mössbauer splittings were mostly 1.6 to 3 times too large."}, "notes": ["The gradients are for atoms at rest. Vzz is the tensor's principal value of largest size. A coupling is the size of eQVzz/h, for the isotope's tabulated quadrupole moment Q (Stone, IAEA, INDC(NDS)-0833, 2021). A site's number counts its element's sites in the structure's order.", "The gradients are those of the magnetic state, whose order, uneven filling of the orbitals or slight distortion can give a site a gradient or an asymmetry that the structure's symmetry forbids. Where it makes a site's atoms differ, the largest is given. An NQR line leaves out the hyperfine field of that order, which would split it.", "The remaining notes are on the crystal's structure and ground state.", "r²SCAN can choose the wrong magnetic order, or give one to a crystal that really has none."], "caution": "Some of these results are doubtful; see the notes after them.", "values": {"sites": {"Ag": {"Vzz_1e21_V_per_m2": 3.77, "asymmetry": 0.95}, "Ru": {"Vzz_1e21_V_per_m2": 8.41, "asymmetry": 0.64, "isotope": "101Ru", "quadrupole_coupling_size_MHz": 93.5, "highest_NQR_line_MHz": 26.2}, "O1": {"Vzz_1e21_V_per_m2": -9.3, "asymmetry": 0.53, "Vzz_axis": "at 73° to its shortest bond (to Ru)", "isotope": "17O", "quadrupole_coupling_size_MHz": 5.76, "highest_NQR_line_MHz": 1.65}, "O2": {"Vzz_1e21_V_per_m2": -3.06, "asymmetry": 0.9, "Vzz_axis": "at 89° to its shortest bond (to Ru)", "isotope": "17O", "quadrupole_coupling_size_MHz": 1.89, "highest_NQR_line_MHz": 0.51}, "O3": {"Vzz_1e21_V_per_m2": 6.25, "asymmetry": 0.28, "Vzz_axis": "at 22° to its shortest bond (to Ru)", "isotope": "17O", "quadrupole_coupling_size_MHz": 3.87, "highest_NQR_line_MHz": 1.14}, "O4": {"Vzz_1e21_V_per_m2": 25.0, "asymmetry": 0.32, "Vzz_axis": "towards a neighbouring O", "isotope": "17O", "quadrupole_coupling_size_MHz": 15.5, "highest_NQR_line_MHz": 4.56}}}, "structure": {"cell": {"a": 4.906, "b": 5.379, "c": 6.427, "alpha": 68.25, "beta": 74.35, "gamma": 88.49}, "sites": [["Ag", "2i", 0.146, 0.3538, 0.296], ["Ru", "2i", 0.2961, 0.0986, 0.832], ["O", "2i", -0.0021, 0.1627, 0.0928], ["O", "2i", 0.1991, 0.3788, 0.6229], ["O", "2i", 0.4252, 0.7666, 0.0898], ["O", "2i", 0.4381, -0.0006, 0.4131]], "relaxed_in": "r²SCAN", "starting_structure": "a calculated one from the Alexandria database"}, "ground_state": {"method": "r²SCAN", "program": "dft", "energy_above_hull_meV_per_atom": 49, "magnetic_order": "antiferromagnetic"}, "notes_on_the_results": {"notes": ["By Löwdin's projections, O1's p orbital along the axis of Vzz holds 1.77 electrons, and the two across it 1.55 each on average; O3's p orbital along the axis of Vzz holds 1.49 electrons, and the two across it 1.66 each on average; O4's p orbital along the axis of Vzz holds 1.08 electrons, and the two across it 1.73 each on average. These counts move charge from anions to cations, so they compare only between sites with like neighbours, and to about 0.03 electron. In our tests such counts followed large changes of a gradient, but not always those of about 10%.", "Where the asymmetry is near 1, Vzz's sign and axis say little.", "The remaining notes are on the crystal's structure and ground state.", "Another structure of this formula, one from the Materials Project in space group I4_1/a, lies 32 meV per atom below the crystal.", "Without a U, the gap in r²SCAN of a compound with moments on an open d shell can be several times too narrow.", "The ground state leaves out spin–orbit coupling, which is strong on Ru, and can change or remove the moments, and with them the order and any gap."]}, "run_times": {"this_property": ["r²SCAN single point with electric field gradients (12 atoms, 280 k-points, spin-polarised): 70 s on 16 vCPUs (Intel Xeon).", "r²SCAN single point (12 atoms, 280 k-points, spin-polarised): 87 s on 16 vCPUs (Intel Xeon).", "Together these used 42 vCPU-minutes."]}}